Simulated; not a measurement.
{"formula": "Sc2CoCu", "space_group": "P4/mmm", "property": "plasma frequency and Fermi velocity", "method": {"name": "r²SCAN", "program": "The DFT code and BoltzTraP2 26.3.1", "known_error": "In our tests on 28 metals, its plasma frequencies missed the measured ones by 13% in the median and were mostly too high, most of all in the magnets Fe and FeSn, at 1.7 and 2.6 times the measured."}, "notes": ["BoltzTraP2 interpolated the bands from 294 irreducible k-points. The sums over the Fermi surface are at 300 K, without spin–orbit coupling. The plasma frequency is Drude's, unscreened. All electrons are taken to have one mean free path λ, which isn't calculated. Correlations that make electrons heavier are left out.", "These are the figures of the magnetic order that is given, and can change much with that order.", "The remaining notes are on the crystal's structure and ground state.", "r²SCAN puts the magnetic metals Cr, Fe and Co too low in energy beside many of their compounds, so one that has been made can seem unstable, most of all where that element is among its competing phases.", "r²SCAN can give a metal moments that are too large, or that the real one lacks, and can choose the wrong order."], "caution": "The crystal's structure or ground state is in some doubt; see the notes after the results.", "values": {"plasma_frequency_eV": 5.2, "rms_fermi_velocity_1e5_m_per_s": 5.16, "resistivity_times_mean_free_path_1e-16_ohm_m2": 10.1, "lowest_plasma_frequency_eV": 4.99, "highest_plasma_frequency_eV": 5.3, "resistivity_times_mean_free_path_along_best_axis_1e-16_ohm_m2": 9.77, "resistivity_times_mean_free_path_along_worst_axis_1e-16_ohm_m2": 10.8, "spin_polarisation_of_current_percent": 52}, "structure": {"cell": {"a": 4.494, "c": 3.239}, "sites": [["Sc", "2e", 0, 0.5, 0.5], ["Co", "1a", 0, 0, 0], ["Cu", "1c", 0.5, 0.5, 0]], "relaxed_in": "r²SCAN", "starting_structure": "a calculated one from the Alexandria database"}, "ground_state": {"method": "r²SCAN", "program": "dft", "energy_above_hull_meV_per_atom": 29, "magnetic_order": "ferromagnetic"}, "notes_on_the_results": {"notes": ["The plasma frequency is 5.30 eV in the ab plane and 4.99 along c, with a root mean square of 5.20.", "The resistivity times λ is 9.77 × 10⁻¹⁶ Ω m² in the ab plane and 10.8 along c, with a harmonic mean of 10.1.", "The mean plasma frequency is 4.54 eV for the majority spin and 2.54 eV for the minority spin, which add in squares. In these sums the two spins have 0.33 and 0.30 states per eV and atom, with root-mean-square velocities of 6.23 and 3.65 × 10⁵ m/s. With one relaxation time, the current's spin polarisation is 52%, in favour of the majority spin.", "The remaining notes are on the crystal's structure and ground state.", "The crystal lies 29 meV per atom above another structure of this formula, one from Alexandria in space group P4/mmm too but with its atoms arranged differently."]}, "run_times": {"this_property": ["r²SCAN single point with band energies, 3 runs (4 atoms, 3,328 k-points, spin-polarised): from 8 s (bands at 120 k-points) to 10 s (bands at 294 k-points) on 16 vCPUs (AMD EPYC), summing to 27 s.", "BoltzTraP2, band interpolation and Boltzmann transport, 2 runs (4 atoms, 7 bands): 11 s (120 irreducible k-points) and 12 s (294 irreducible k-points) on 4 vCPUs (Intel Xeon).", "Together these used 8.7 vCPU-minutes."]}}